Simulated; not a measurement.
{"formula": "LaCu13", "space_group": "Fm-3c", "property": "relaxed structure and formation energy", "method": {"name": "r²SCAN", "program": "dft", "known_error": "On alloys and other crystals with few anions or none in our tests, it missed measured formation enthalpies by 0.05 eV per atom and volumes by 1.5% on average. Its competing phases and elements may have used any of our builds. Put on one zero, their energies agreed within 0.13 meV per atom in nine of ten, but about one magnetic run in fifty ended in another state."}, "notes": ["A learned potential took the relaxation's first steps, and DFT finished it. No distortion of lower symmetry was looked for, except any that an order of spins or orbitals brings, so the crystal may be unstable against one.", "The hull is built from a list of measured and predicted phases of these elements, in the same method. Most of those were relaxed by a learned potential and then loosely by DFT, which in a few left the potential's cell as it was.", "In our tests the cohesive energies of 22 transition metals missed by 0.4 eV per atom on average, and a compound carries its elements' errors in proportion.", "The states at the Fermi level are averaged over about 0.1 eV.", "A label such as Cu1 counts that element's sites, in the structure's order.", "The formation energy is relative to double hcp La and fcc Cu.", "Our list of phases has no other structure of this formula, so none was compared."], "values": {"formation_energy_eV_per_atom": -0.077, "energy_above_hull_meV_per_atom": 0, "cohesive_energy_eV_per_atom": 3.97, "band_gap_eV": 0.0, "states_at_fermi_level_per_eV_per_atom": 0.32, "unenhanced_sommerfeld_coefficient_mJ_per_K2_per_mol_of_atoms": 0.74, "density_g_per_cm3": 8.48, "volume_Å3_per_atom": 13.5, "magnetic_order": "none", "dimensions_of_bonding": 3, "is_polar": false, "nearest_neighbours_Å": {"Cu–Cu": 2.45, "La–Cu": 3.35}, "neighbours": {"La": "24 Cu at 3.35 Å", "Cu1": "12 Cu at 2.46 Å [icosahedron]", "Cu2": "10 Cu at 2.45 to 2.67 Å and 2 La at 3.35 Å"}, "lowest_mixture_of_other_formulas": [{"formula": "Cu", "share_of_atoms": 0.571}, {"formula": "LaCu5", "space_group": "P6/mmm", "share_of_atoms": 0.429, "formation_energy_eV_per_atom": -0.137, "structure_is_from": "the Materials Project"}], "energy_above_that_mixture_meV_per_atom": -18}, "structure": {"cell": {"a": 11.477}, "sites": [["La", "8a", 0.25, 0.25, 0.25], ["Cu", "8b", 0, 0, 0], ["Cu", "96i", 0, 0.1162, 0.1797]], "relaxed_in": "r²SCAN", "before_relaxation": {"source": "a calculated one from the Materials Project", "space_group": "Fm-3c", "cell": {"a": 11.469}, "sites": [["La", "8a", 0.25, 0.25, 0.25], ["Cu", "8b", 0, 0, 0], ["Cu", "96i", 0, 0.1169, 0.1796]]}}, "notes_on_the_results": {"notes": ["The relaxed crystal is itself among the listed phases, one from the Materials Project, and the Materials Project or the COD lists a sample in its space group.", "No lower state came from starting with parallel spins."]}, "run_times": {"relaxation_and_ground_state": ["r²SCAN single point, 3 runs (28 atoms): from 18 s (3×3×3 k-mesh, spin-polarised) to 33 s (6×6×6 k-mesh) on 4 vCPUs (AMD EPYC), summing to 72 s.", "r²SCAN single point, 2 runs (28 atoms, 5×5×5 k-mesh, spin-polarised, light settings): 10 to 12 s each on 16 vCPUs (AMD EPYC).", "r²SCAN relaxation (28 atoms, 5×5×5 k-mesh, 8 steps): 18 s on 16 vCPUs (AMD EPYC).", "r²SCAN single point with band energies (28 atoms, 5×5×5 k-mesh, bands at 29 k-points): 17 s on 16 vCPUs (AMD EPYC).", "Together these used 20 vCPU-minutes."]}}